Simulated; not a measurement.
{"formula": "NdPd2Si2", "space_group": "I4/mmm", "property": "orbital make-up of the electronic states", "method": {"name": "r²SCAN, with Löwdin's projections of the states", "program": "our DFT code", "known_error": "In our tests on 61 crystals, our DFT code and VASP agreed within 0.05 eV on a centre and 1 point on a share nine times in ten, but another choice of orbitals often changes a share by 10 to 60% of itself, and typically moves a centre by 0.1 eV, or by 0.3 for an early metal's d and 0.7 for a metal's p."}, "notes": ["Our DFT code projects the states on free atoms' orbitals, made orthogonal by Löwdin's method, and our own script averages over energy, so counts and shares are approximate.", "A shell's centre is the mean energy of the middle 80% of its filled states, over all its element's atoms, and its marks are the means around their 10% and 90% points. Its count includes its share of the bonds, so a formally empty shell has one too.", "Energies are from the Fermi level, and states are counted down to −12 eV, or −17 for Nd 5d and Si 3p. A shell may have gaps between its marks, so its centre is a mean and needn't be a level. Weight in a distant band can pull a mark far out, and the centre too.", "Densities of states are of both spins, and are converged to about 5%, except beside narrow peaks and in dips. Those at the Fermi level are averaged over about 0.1 eV, so beside a steep edge they take in its tail.", "The rest of the states lies in shells that aren't named, such as most elements' outer s, or in no orbital, as between the atoms. Most metals' empty p shells aren't projected on, so their neighbours' counts and shares take in part of that weight.", "The d shell of Nd is wide enough to take in part of the neighbours' states, so its weight in the filled states and at the Fermi level can be too high.", "The remaining notes are on the crystal's structure and ground state.", "Nd is calculated as trivalent, with its 4f electrons held in the core, so their moment and levels are left out. Its PAW file is pslibrary's, regenerated with an added f projector that was set by agreement with VASP."], "caution": "The crystal's structure or ground state is in some doubt; see the notes after the results.", "values": {"filled_shells": {"Nd 5d": {"electrons_per_atom": 2.2, "centre_eV": -2.52, "lower_mark_eV": -7.4, "upper_mark_eV": -0.3}, "Pd 4d": {"electrons_per_atom": 9.3, "centre_eV": -3.77, "lower_mark_eV": -5.4, "upper_mark_eV": -1.8}, "Si 3p": {"electrons_per_atom": 2.9, "centre_eV": -3.4, "lower_mark_eV": -6.3, "upper_mark_eV": -0.6}}, "states_at_the_fermi_level_per_eV_per_atom": 0.42, "mean_states_per_eV_per_atom_in_ranges_from_the_fermi_level": {"−1.5 to 0 eV": 0.59, "−0.3 to 0 eV": 0.52, "0 to 0.3 eV": 0.37, "0 to 1.5 eV": 0.31}, "shares_at_the_fermi_level_percent": {"Si 3p": 31, "Pd 4d": 29, "Nd 5d": 28, "the rest": 12}, "states_at_the_fermi_level_per_eV_per_atom_of_its_element": {"Nd 5d": 0.6, "Pd 4d": 0.31, "Si 3p": 0.32}}, "structure": {"cell": {"a": 4.223, "c": 9.918}, "sites": [["Nd", "2a", 0, 0, 0], ["Pd", "4d", 0, 0.5, 0.25], ["Si", "4e", 0, 0, 0.38]], "relaxed_in": "r²SCAN", "starting_structure": "a calculated one from the Materials Project"}, "ground_state": {"method": "r²SCAN", "program": "our DFT code", "energy_above_hull_meV_per_atom": 0, "magnetic_order_without_4f_moments": "none"}, "notes_on_the_results": {"notes": ["Within 1.5 eV of the Fermi level the density of states, per eV and atom and averaged over about 0.1 eV, is highest (0.96) at −0.55 eV. It stays above half of that from −0.93 to −0.08 eV. Within 1.5 eV of the Fermi level it is lowest (0.21) at the upper end of that range.", "The remaining notes are on the crystal's structure and ground state.", "Learned potentials relaxed some other structures of this formula and put them higher, and DFT didn't calculate them, so one may still be lower."]}, "run_times": {"this_property": ["Our DFT code, r²SCAN single point with density of states (5 atoms, 9×9×9 k-mesh, 17×17×17 k-mesh for the density of states): 26 s on 4 vCPUs (AMD EPYC)."]}}